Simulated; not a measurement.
{"formula": "La2CuMnS5", "space_group": "Cmc2_1", "property": "relaxed structure and formation energy", "method": {"name": "r²SCAN", "program": "dft", "known_error": "On magnetic metals in our tests, it missed measured formation enthalpies by 0.08 eV per atom and volumes by 2% on average. Its competing phases and elements may have used any of our builds. Put on one zero, their energies agreed within 0.13 meV per atom in nine of ten, but about one magnetic run in fifty ended in another state."}, "notes": ["A learned potential took the relaxation's first steps, and DFT finished it. No distortion of lower symmetry was looked for, except any that an order of spins or orbitals brings, so the crystal may be unstable against one.", "The hull is built from a list of measured and predicted phases of these elements, in the same method. Most of those were relaxed by a learned potential and then loosely by DFT, which in a few left the potential's cell as it was.", "In our tests the cohesive energies of 22 transition metals missed by 0.4 eV per atom on average, and a compound carries its elements' errors in proportion.", "The states at the Fermi level are averaged over about 0.1 eV.", "A label such as La1 counts that element's sites, in the structure's order.", "Our list of phases has no other structure of this formula, so none was compared.", "Without a U, r²SCAN can turn an insulating sulfide or selenide with moments into a metal, as r²SCAN did GaV₄S₈ in our tests, though most such metals had no gap in HSE06 either.", "r²SCAN can give a metal moments that are too large, or that the real one lacks, and can choose the wrong order."], "values": {"formation_energy_eV_per_atom": -1.682, "energy_above_hull_meV_per_atom": 43, "cohesive_energy_eV_per_atom": 4.99, "band_gap_eV": 0.0, "states_at_fermi_level_per_eV_per_atom": 0.35, "unenhanced_sommerfeld_coefficient_mJ_per_K2_per_mol_of_atoms": 0.82, "density_g_per_cm3": 4.93, "volume_Å3_per_atom": 20.84, "magnetic_order": "ferromagnetic", "kind_of_order_is_decided_in_this_method": true, "net_moment_μB_per_formula_unit": 4.0, "dimensions_of_bonding": 3, "is_polar": true, "nearest_neighbours_Å": {"Cu–S": 2.27, "Mn–S": 2.38, "La–S": 2.9}, "neighbours": {"La1": "8 S at 2.90 to 3.35 Å", "La2": "8 S at 2.91 to 3.20 Å and 1 Mn at 3.56 Å", "Cu": "4 S (2 at 2.27, 1 at 2.28 and 1 at 2.39 Å) [CuS₄, with angles of 93, 105, 115 and 120°]", "Mn": "6 S at 2.38 to 2.66 Å, 2 Cu at 3.09 Å and 1 La at 3.56 Å [MnS₆ octahedron, uneven bonds, angles 83 to 99°]", "S1": "2 Cu at 2.27 Å, 1 Mn at 2.38 Å and 2 La at 3.20 and 3.35 Å", "S2": "2 Mn at 2.59 Å (99° apart) and 3 La (1 at 2.90 and 2 at 2.93 Å)", "S3": "1 Cu at 2.39 Å, 2 Mn at 2.66 Å and 3 La (1 at 3.01 and 2 at 3.02 Å)", "S4": "1 Mn at 2.48 Å and 4 La (2 at 3.00 and 2 at 3.02 Å)", "S5": "1 Cu at 2.28 Å and 4 La (2 at 2.91 and 2 at 2.92 Å)"}, "shortest_distances_of_other_pairs_Å": {"La–Cu": 3.62, "La–La": 3.94, "Cu–Cu": 3.94, "Mn–Mn": 3.94}, "lowest_mixture_of_other_formulas": [{"formula": "La2S3", "space_group": "Pnma", "share_of_atoms": 0.37, "formation_energy_eV_per_atom": -2.517, "structure_is_from": "the Materials Project"}, {"formula": "LaCuS2", "space_group": "Pnma", "share_of_atoms": 0.296, "formation_energy_eV_per_atom": -1.706, "structure_is_from": "our own calculations"}, {"formula": "CuMn2S4", "space_group": "Fd-3m", "share_of_atoms": 0.259, "formation_energy_eV_per_atom": -0.788, "structure_is_by_analogy": true}, {"formula": "MnS", "space_group": "F-43m", "share_of_atoms": 0.074, "formation_energy_eV_per_atom": -1.12, "structure_is_from": "the Materials Project"}], "energy_above_that_mixture_meV_per_atom": 43}, "structure": {"cell": {"a": 3.935, "b": 16.608, "c": 11.478}, "sites": [["La", "4a", 0, 0.1156, 0], ["La", "4a", 0, 0.1289, 0.3886], ["Cu", "4a", 0, 0.4358, 0.2461], ["Mn", "4a", 0, 0.2002, 0.6807], ["S", "4a", 0, 0.0585, 0.648], ["S", "4a", 0, 0.2885, 0.0355], ["S", "4a", 0, 0.3062, 0.3359], ["S", "4a", 0, 0.3495, 0.691], ["S", "4a", 0, 0.4982, 0.9203]], "relaxed_in": "r²SCAN", "before_relaxation": {"source": "a calculated one from the Alexandria database", "space_group": "Cmc2_1", "cell": {"a": 3.929, "b": 16.605, "c": 11.433}, "sites": [["La", "4a", 0, 0.1162, 0], ["La", "4a", 0, 0.1286, 0.3909], ["Cu", "4a", 0, 0.4325, 0.2485], ["Mn", "4a", 0, 0.2002, 0.6817], ["S", "4a", 0, 0.062, 0.6466], ["S", "4a", 0, 0.2881, 0.0396], ["S", "4a", 0, 0.3035, 0.3388], ["S", "4a", 0, 0.3482, 0.6925], ["S", "4a", 0, 0.4987, 0.9216]]}}, "notes_on_the_results": {"notes": ["Through its 8 S, La1 shares faces with 3 La, edges with 3 La, 2 Cu and 3 Mn, and corners with 4 La, 2 Cu and 3 Mn. Through its 8 S, La2 shares faces with 3 La and 1 Mn, edges with 3 La and 2 Mn, and corners with 4 La, 5 Cu and 2 Mn. Through its 4 S, Cu shares edges with 2 La and 2 Mn, and corners with 7 La and 2 Cu (Cu–S–Cu 120°). Through its 6 S, Mn shares a face with 1 La, edges with 5 La, 2 Cu and 2 Mn, and corners with 5 La.", "The formation energy is relative to double hcp La, fcc Cu, antiferromagnetic δ-Mn (lower in r²SCAN than its usual form) and orthorhombic S₈.", "The MnS in the mixture lies 45 meV per atom below its usual form, which is in space group Fm-3m (COD 9008675)."]}, "run_times": {"relaxation_and_ground_state": ["The learned potential PET-OMat, first guess at the structure, which DFT may not use (18 atoms): 8 s on 4 vCPUs (AMD EPYC).", "r²SCAN single point (18 atoms, 24 k-points, spin-polarised): 33 s on 4 vCPUs (AMD EPYC).", "r²SCAN single point, 13 runs (spin-polarised): from 22 s (18 atoms, 120 k-points, light settings) to 3.0 min (36 atoms, 160 k-points) on 16 vCPUs (AMD EPYC), summing to 13 min.", "r²SCAN relaxation, 2 runs (spin-polarised): 70 s (18 atoms, 120 k-points, 6 steps) and 3.7 min (36 atoms, 80 k-points, 5 steps) on 16 vCPUs (AMD EPYC).", "r²SCAN single point with band energies, 3 runs (18 atoms, 320 k-points, spin-polarised): from 56 s (bands at 7 k-points) to 1.9 min (bands at 133 k-points) on 16 vCPUs (AMD EPYC), summing to 3.9 min.", "Together these used 5.8 vCPU-hours."]}}